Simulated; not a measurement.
{"material": "amorphous Si₀.₇Ti₀.₃O₁.₂₂N₀.₅₂ on GaN", "family": "amorphous insulators on GaN and silicon carbide", "design": {"channel": "GaN", "host": "Si", "guest": "Ti", "share": 0.3, "nitrogen": 0.3}, "what": "one periodic stack of amorphous Si₀.₇Ti₀.₃O₁.₂₂N₀.₅₂ and GaN(0001), with two interfaces", "formula": "Ga120Ti14H18N146O62Si32", "method": "Quenched from the melt with the learned potential PET-MAD, and partly relaxed in r²SCAN with the channel's inner planes held. The barriers use this stack's line-up, HSE06 edges for the channel, and dielectric-dependent PBE0 edges for the vibrating glass. The channel is two mirrored halves, whose backs are capped with hydrogen and face each other across a gap.", "check_against_measurements": {"summary": "Barriers for holes were compared with 18 photoemission values from three groups, mostly of simple oxides on GaN. A change of insulator within one group's values was 0.63 eV off, against 1.03 eV for predicting no change, but among the metal oxides alone it was hardly better than predicting no change. Barriers for electrons failed the same check (1.6 eV off, no better than no change), and oxynitrides, the interface's own dipole and the other properties are unchecked.", "properties": {"barrier for holes": {"bar": "missed, with an error in a change of 0.63 eV, where 0.5 was allowed and predicting no change gives 1.03", "least_change_taken_as_resolved": "0.65 eV"}}, "failed": {"barrier for electrons": "an error in a change of 1.63 eV, against a bar of 0.50 and 1.60 for predicting no change"}}, "known_limit": "Against 12 measured cases on GaN and SiC, ten of this method's conduction edges were within about 0.8 eV, as often high as low. MgO's was about 3 eV too low, and that of an oxide of Al and Ti 1.5 eV too high. So a change in the barrier for electrons between insulators was no better than predicting none.", "caveats": ["By our own rule, a cell is partly crystallised if its cations' strongest Bragg peak is over half a perfect crystal's. Glassy ones have 0.15 to 0.4 of it, and some lie between.", "The hybrid's gaps of these glasses can miss those of real films by about 2 eV either way. Silica's is 9.9 eV against a measured 8.9 (Afanas'ev and Stesmans, 2000), and MgO's barriers on GaN are 2.3 eV for holes and 0.1 for electrons, against a measured 1.2 and 2.8 (Supardan and colleagues, 2019)."], "against_photoemission": "This very pair wasn't compared. In the check's SiO₂ on GaN, the barrier for holes is within 0.1 eV of the median of 2 series of measurements (whose values span 1.2 eV). Nitrogen moves the valence edge, and this design may miss by another amount.", "quench_ps": 13.8, "partly_crystallised": false, "strongest_bragg_peak_of_the_cations": 0.236, "barriers_ev": {"electrons": 2.186, "holes": -0.306}, "r2scan_gap_at_one_k_point_ev": 0.982, "largest_force_left_ev_angstrom": 0.099, "structure_from_learned_potential": {"lattice_angstrom": [[9.567, 5.524, 0.0], [-9.567, 5.524, 0.0], [0.0, 0.0, 47.093]], "sites_fractional": [["Ga", 0.998, 0.504, 0.596], ["Ga", 0.1715, 0.834, 0.5942], ["Ga", 0.0019, 0.0155, 0.5938], ["Ga", 0.1722, 0.3423, 0.594], ["Ga", 0.3364, 0.6744, 0.5931], ["Ga", 0.321, 0.1591, 0.599], ["Ga", 0.5018, 0.4999, 0.5922], ["Ga", 0.6744, 0.8358, 0.5971], ["Ga", 0.4997, 0.0113, 0.597], ["Ga", 0.6649, 0.3389, 0.5978], ["Ga", 0.8399, 0.6726, 0.5925], ["Ga", 0.8314, 0.1697, 0.596], ["N", 0.1652, 0.666, 0.5812], ["N", 0.3323, 0.0036, 0.5815], ["N", 0.1722, 0.1774, 0.5813], ["N", 0.3367, 0.5068, 0.5807], ["N", 0.5075, 0.8437, 0.5841], ["N", 0.4926, 0.3262, 0.5833], ["N", 0.6683, 0.6684, 0.5812], ["N", 0.8315, 0.0051, 0.5815], ["N", 0.6688, 0.1741, 0.5826], ["N", 0.8322, 0.5007, 0.5817], ["N", 0.0092, 0.8475, 0.5819], ["N", 0.0011, 0.3365, 0.5834], ["Ga", 0.1658, 0.6662, 0.5399], ["Ga", 0.3337, 0.0013, 0.5405], ["Ga", 0.1688, 0.1681, 0.5402], ["Ga", 0.3334, 0.5004, 0.5396], ["Ga", 0.5024, 0.8361, 0.5413], ["Ga", 0.4988, 0.3305, 0.5412], ["Ga", 0.667, 0.6676, 0.54], ["Ga", 0.8327, 0.0007, 0.5403], ["Ga", 0.6669, 0.1677, 0.5411], ["Ga", 0.8326, 0.4988, 0.5405], ["Ga", 0.0021, 0.8359, 0.5402], ["Ga", 0.9997, 0.3334, 0.5409], ["N", 0.0, 0.5, 0.5271], ["N", 0.1667, 0.8333, 0.5271], ["N", 0.0, 0.0, 0.5271], ["N", 0.1667, 0.3333, 0.5271], ["N", 0.3333, 0.6667, 0.5271], ["N", 0.3333, 0.1667, 0.5271], ["N", 0.5, 0.5, 0.5271], ["N", 0.6667, 0.8333, 0.5271], ["N", 0.5, 0.0, 0.5271], ["N", 0.6667, 0.3333, 0.5271], ["N", 0.8333, 0.6667, 0.5271], ["N", 0.8333, 0.1667, 0.5271], ["Ga", 0.0, 0.5, 0.4855], ["Ga", 0.1667, 0.8333, 0.4855], ["Ga", 0.0, 0.0, 0.4855], ["Ga", 0.1667, 0.3333, 0.4855], ["Ga", 0.3333, 0.6667, 0.4855], ["Ga", 0.3333, 0.1667, 0.4855], ["Ga", 0.5, 0.5, 0.4855], ["Ga", 0.6667, 0.8333, 0.4855], ["Ga", 0.5, 0.0, 0.4855], ["Ga", 0.6667, 0.3333, 0.4855], ["Ga", 0.8333, 0.6667, 0.4855], ["Ga", 0.8333, 0.1667, 0.4855], ["N", 0.1667, 0.6667, 0.4719], ["N", 0.3333, 1.0, 0.4719], ["N", 0.1667, 0.1667, 0.4719], ["N", 0.3333, 0.5, 0.4719], ["N", 0.5, 0.8333, 0.4719], ["N", 0.5, 0.3333, 0.4719], ["N", 0.6667, 0.6667, 0.4719], ["N", 0.8333, 1.0, 0.4719], ["N", 0.6667, 0.1667, 0.4719], ["N", 0.8333, 0.5, 0.4719], ["N", 0.0, 0.8333, 0.4719], ["N", 1.0, 0.3333, 0.4719], ["Ga", 0.1667, 0.6667, 0.4303], ["Ga", 0.3333, 1.0, 0.4303], ["Ga", 0.1667, 0.1667, 0.4303], ["Ga", 0.3333, 0.5, 0.4303], ["Ga", 0.5, 0.8333, 0.4303], ["Ga", 0.5, 0.3333, 0.4303], ["Ga", 0.6667, 0.6667, 0.4303], ["Ga", 0.8333, 1.0, 0.4303], ["Ga", 0.6667, 0.1667, 0.4303], ["Ga", 0.8333, 0.5, 0.4303], ["Ga", 0.0, 0.8333, 0.4303], ["Ga", 1.0, 0.3333, 0.4303], ["N", 0.0, 0.5, 0.4168], ["N", 0.1667, 0.8333, 0.4168], ["N", 0.0, 0.0, 0.4168], ["N", 0.1667, 0.3333, 0.4168], ["N", 0.3333, 0.6667, 0.4168], ["N", 0.3333, 0.1667, 0.4168], ["N", 0.5, 0.5, 0.4168], ["N", 0.6667, 0.8333, 0.4168], ["N", 0.5, 0.0, 0.4168], ["N", 0.6667, 0.3333, 0.4168], ["N", 0.8333, 0.6667, 0.4168], ["N", 0.8333, 0.1667, 0.4168], ["Ga", 0.0, 0.5, 0.3752], ["Ga", 0.1667, 0.8333, 0.3752], ["Ga", 0.0, 0.0, 0.3752], ["Ga", 0.1667, 0.3333, 0.3752], ["Ga", 0.3333, 0.6667, 0.3752], ["Ga", 0.3333, 0.1667, 0.3752], ["Ga", 0.5, 0.5, 0.3752], ["Ga", 0.6667, 0.8333, 0.3752], ["Ga", 0.5, 0.0, 0.3752], ["Ga", 0.6667, 0.3333, 0.3752], ["Ga", 0.8333, 0.6667, 0.3752], ["Ga", 0.8333, 0.1667, 0.3752], ["N", 0.1667, 0.6667, 0.3616], ["N", 0.3333, 1.0, 0.3616], ["N", 0.1667, 0.1667, 0.3616], ["N", 0.3333, 0.5, 0.3616], ["N", 0.5, 0.8333, 0.3616], ["N", 0.5, 0.3333, 0.3616], ["N", 0.6667, 0.6667, 0.3616], ["N", 0.8333, 1.0, 0.3616], ["N", 0.6667, 0.1667, 0.3616], ["N", 0.8333, 0.5, 0.3616], ["N", 0.0, 0.8333, 0.3616], ["N", 1.0, 0.3333, 0.3616], ["H", 0.3333, 1.0, 0.3399], ["H", 0.1667, 0.1667, 0.3399], ["H", 0.3333, 0.5, 0.3399], ["H", 0.5, 0.8333, 0.3399], ["H", 0.6667, 0.6667, 0.3399], ["H", 0.6667, 0.1667, 0.3399], ["H", 0.8333, 0.5, 0.3399], ["H", 0.0, 0.8333, 0.3399], ["H", 1.0, 0.3333, 0.3399], ["Ga", 0.0065, 0.5067, 0.001], ["Ga", 0.1685, 0.846, 0.001], ["Ga", 0.0224, 0.9937, 0.9977], ["Ga", 0.1713, 0.3438, 0.9992], ["Ga", 0.3422, 0.6726, 0.002], ["Ga", 0.3438, 0.1679, 0.9952], ["Ga", 0.5048, 0.4978, 0.0002], ["Ga", 0.6774, 0.8327, 0.0013], ["Ga", 0.5086, 0.0002, 0.0014], ["Ga", 0.6721, 0.3327, 0.0032], ["Ga", 0.8353, 0.6645, 0.0034], ["Ga", 0.8414, 0.1713, 0.9985], ["N", 0.1724, 0.6754, 0.0121], ["N", 0.3425, 0.0055, 0.0139], ["N", 0.1769, 0.1746, 0.0102], ["N", 0.3411, 0.5038, 0.014], ["N", 0.5121, 0.8364, 0.0148], ["N", 0.5033, 0.3331, 0.014], ["N", 0.6687, 0.6616, 0.015], ["N", 0.8502, 0.0056, 0.0102], ["N", 0.6768, 0.1655, 0.0148], ["N", 0.8396, 0.5016, 0.0144], ["N", 0.9949, 0.826, 0.0169], ["N", 0.0016, 0.3372, 0.0138], ["Ga", 0.1674, 0.6684, 0.055], ["Ga", 0.3351, 0.0022, 0.055], ["Ga", 0.169, 0.168, 0.0535], ["Ga", 0.3345, 0.5, 0.0553], ["Ga", 0.5019, 0.8343, 0.0558], ["Ga", 0.499, 0.3326, 0.055], ["Ga", 0.6661, 0.6653, 0.056], ["Ga", 0.8366, 0.0017, 0.0539], ["Ga", 0.6682, 0.1658, 0.0557], ["Ga", 0.8341, 0.5003, 0.0561], ["Ga", 0.9992, 0.833, 0.0569], ["Ga", 0.9996, 0.333, 0.0553], ["N", 0.0, 0.5, 0.0687], ["N", 0.1667, 0.8333, 0.0687], ["N", 0.0, 0.0, 0.0687], ["N", 0.1667, 0.3333, 0.0687], ["N", 0.3333, 0.6667, 0.0687], ["N", 0.3333, 0.1667, 0.0687], ["N", 0.5, 0.5, 0.0687], ["N", 0.6667, 0.8333, 0.0687], ["N", 0.5, 0.0, 0.0687], ["N", 0.6667, 0.3333, 0.0687], ["N", 0.8333, 0.6667, 0.0687], ["N", 0.8333, 0.1667, 0.0687], ["Ga", 0.0, 0.5, 0.1103], ["Ga", 0.1667, 0.8333, 0.1103], ["Ga", 0.0, 0.0, 0.1103], ["Ga", 0.1667, 0.3333, 0.1103], ["Ga", 0.3333, 0.6667, 0.1103], ["Ga", 0.3333, 0.1667, 0.1103], ["Ga", 0.5, 0.5, 0.1103], ["Ga", 0.6667, 0.8333, 0.1103], ["Ga", 0.5, 0.0, 0.1103], ["Ga", 0.6667, 0.3333, 0.1103], ["Ga", 0.8333, 0.6667, 0.1103], ["Ga", 0.8333, 0.1667, 0.1103], ["N", 0.1667, 0.6667, 0.1239], ["N", 0.3333, 1.0, 0.1239], ["N", 0.1667, 0.1667, 0.1239], ["N", 0.3333, 0.5, 0.1239], ["N", 0.5, 0.8333, 0.1239], ["N", 0.5, 0.3333, 0.1239], ["N", 0.6667, 0.6667, 0.1239], ["N", 0.8333, 1.0, 0.1239], ["N", 0.6667, 0.1667, 0.1239], ["N", 0.8333, 0.5, 0.1239], ["N", 0.0, 0.8333, 0.1239], ["N", 1.0, 0.3333, 0.1239], ["Ga", 0.1667, 0.6667, 0.1655], ["Ga", 0.3333, 1.0, 0.1655], ["Ga", 0.1667, 0.1667, 0.1655], ["Ga", 0.3333, 0.5, 0.1655], ["Ga", 0.5, 0.8333, 0.1655], ["Ga", 0.5, 0.3333, 0.1655], ["Ga", 0.6667, 0.6667, 0.1655], ["Ga", 0.8333, 1.0, 0.1655], ["Ga", 0.6667, 0.1667, 0.1655], ["Ga", 0.8333, 0.5, 0.1655], ["Ga", 0.0, 0.8333, 0.1655], ["Ga", 1.0, 0.3333, 0.1655], ["N", 0.0, 0.5, 0.179], ["N", 0.1667, 0.8333, 0.179], ["N", 0.0, 0.0, 0.179], ["N", 0.1667, 0.3333, 0.179], ["N", 0.3333, 0.6667, 0.179], ["N", 0.3333, 0.1667, 0.179], ["N", 0.5, 0.5, 0.179], ["N", 0.6667, 0.8333, 0.179], ["N", 0.5, 0.0, 0.179], ["N", 0.6667, 0.3333, 0.179], ["N", 0.8333, 0.6667, 0.179], ["N", 0.8333, 0.1667, 0.179], ["Ga", 0.0, 0.5, 0.2206], ["Ga", 0.1667, 0.8333, 0.2206], ["Ga", 0.0, 0.0, 0.2206], ["Ga", 0.1667, 0.3333, 0.2206], ["Ga", 0.3333, 0.6667, 0.2206], ["Ga", 0.3333, 0.1667, 0.2206], ["Ga", 0.5, 0.5, 0.2206], ["Ga", 0.6667, 0.8333, 0.2206], ["Ga", 0.5, 0.0, 0.2206], ["Ga", 0.6667, 0.3333, 0.2206], ["Ga", 0.8333, 0.6667, 0.2206], ["Ga", 0.8333, 0.1667, 0.2206], ["N", 0.1667, 0.6667, 0.2342], ["N", 0.3333, 1.0, 0.2342], ["N", 0.1667, 0.1667, 0.2342], ["N", 0.3333, 0.5, 0.2342], ["N", 0.5, 0.8333, 0.2342], ["N", 0.5, 0.3333, 0.2342], ["N", 0.6667, 0.6667, 0.2342], ["N", 0.8333, 1.0, 0.2342], ["N", 0.6667, 0.1667, 0.2342], ["N", 0.8333, 0.5, 0.2342], ["N", 0.0, 0.8333, 0.2342], ["N", 1.0, 0.3333, 0.2342], ["H", 0.3333, 1.0, 0.2559], ["H", 0.1667, 0.1667, 0.2559], ["H", 0.3333, 0.5, 0.2559], ["H", 0.5, 0.8333, 0.2559], ["H", 0.6667, 0.6667, 0.2559], ["H", 0.6667, 0.1667, 0.2559], ["H", 0.8333, 0.5, 0.2559], ["H", 0.0, 0.8333, 0.2559], ["H", 1.0, 0.3333, 0.2559], ["Ti", 0.3339, 0.146, 0.8071], ["O", 0.7016, 0.4394, 0.6933], ["O", 0.6821, 0.3147, 0.9655], ["N", 0.6254, 0.9141, 0.9159], ["Si", 0.8414, 0.6657, 0.81], ["Si", 0.4415, 0.3457, 0.9356], ["Si", 0.1767, 0.7578, 0.8918], ["O", 0.2584, 0.8313, 0.6308], ["O", 0.3304, 0.7303, 0.7782], ["Si", 0.3212, 0.9927, 0.6491], ["O", 0.8244, 0.1875, 0.6367], ["N", 0.547, 0.4482, 0.7833], ["N", 0.5986, 0.7642, 0.8657], ["O", 0.414, 0.5516, 0.6769], ["O", 0.2978, 0.3075, 0.8096], ["O", 0.004, 0.5102, 0.6345], ["N", 0.4309, 0.7102, 0.7227], ["Si", 0.0826, 0.9065, 0.8464], ["Si", 0.9206, 0.7915, 0.7481], ["Si", 0.4508, 0.4584, 0.8086], ["O", 0.3052, 0.3574, 0.9273], ["N", 0.1507, 0.0471, 0.8235], ["O", 0.3431, 0.0635, 0.7742], ["O", 0.4268, 0.6579, 0.9138], ["O", 0.0302, 0.2134, 0.7991], ["N", 0.5267, 0.3604, 0.9049], ["O", 0.0356, 0.3958, 0.9134], ["O", 0.1968, 0.0545, 0.9132], ["O", 0.4829, 0.8356, 0.6697], ["Si", 0.5893, 0.759, 0.9], ["N", 0.0472, 0.7302, 0.9179], ["O", 0.2279, 0.4279, 0.713], ["O", 0.3516, 0.658, 0.6327], ["O", 0.9468, 0.4755, 0.8546], ["Ti", 0.7375, 0.1053, 0.9201], ["O", 0.9865, 0.3798, 0.6793], ["N", 0.974, 0.6333, 0.687], ["O", 0.9781, 0.7673, 0.8294], ["O", 0.8357, 0.1834, 0.888], ["O", 0.8138, 0.4776, 0.9134], ["Si", 0.7401, 0.9059, 0.7549], ["N", 0.4467, 0.1862, 0.8369], ["N", 0.2881, 0.9016, 0.6799], ["N", 0.5197, 0.5113, 0.9574], ["N", 0.8541, 0.6783, 0.775], ["Si", 0.4677, 0.0947, 0.752], ["O", 0.705, 0.9458, 0.7238], ["N", 0.6297, 0.1922, 0.9174], ["N", 0.0932, 0.3448, 0.8579], ["O", 0.7297, 0.7122, 0.8221], ["Ti", 0.0126, 0.2691, 0.6549], ["O", 0.3816, 0.6998, 0.9636], ["O", 0.6314, 0.1076, 0.6881], ["O", 0.906, 0.3153, 0.7695], ["Si", 0.0128, 0.3776, 0.9474], ["O", 0.7853, 0.5055, 0.8202], ["N", 0.4442, 0.944, 0.7371], ["N", 0.1266, 0.9349, 0.9701], ["O", 0.4942, 0.2192, 0.73], ["O", 0.7097, 0.7985, 0.9648], ["Si", 0.8135, 0.6024, 0.6954], ["O", 0.736, 0.6588, 0.6722], ["O", 0.0196, 0.9741, 0.8698], ["Ti", 0.5914, 0.4334, 0.6619], ["O", 0.2535, 0.2234, 0.8691], ["Ti", 0.1851, 0.9167, 0.9347], ["Si", 0.3235, 0.7741, 0.6594], ["Si", 0.6102, 0.6563, 0.8454], ["O", 0.819, 0.6357, 0.957], ["Si", 0.8312, 0.7837, 0.649], ["O", 0.7676, 0.2528, 0.8237], ["O", 0.8947, 0.9227, 0.752], ["O", 0.1983, 0.6336, 0.6745], ["Si", 0.1493, 0.2585, 0.7141], ["Ti", 0.7555, 0.1784, 0.788], ["N", 0.4914, 0.4787, 0.725], ["Ti", 0.13, 0.2098, 0.8293], ["Ti", 0.1418, 0.7846, 0.706], ["N", 0.0793, 0.1828, 0.6806], ["O", 0.2613, 0.2102, 0.7215], ["O", 0.0442, 0.169, 0.9041], ["Ti", 0.6352, 0.5789, 0.7565], ["O", 0.2001, 0.3885, 0.636], ["O", 0.1873, 0.701, 0.7331], ["N", 0.5196, 0.0147, 0.9613], ["Si", 0.6714, 0.3472, 0.9013], ["Si", 0.2731, 0.5858, 0.795], ["O", 0.9739, 0.5057, 0.9575], ["N", 0.511, 0.4814, 0.8433], ["Si", 0.0454, 0.3029, 0.7697], ["Si", 0.0296, 0.5391, 0.668], ["Si", 0.5537, 0.1775, 0.9503], ["O", 0.8034, 0.6754, 0.7245], ["O", 0.971, 0.9086, 0.6651], ["Si", 0.9182, 0.5935, 0.9352], ["O", 0.742, 0.0108, 0.7795], ["Si", 0.106, 0.5059, 0.8524], ["Si", 0.1322, 0.106, 0.8894], ["O", 0.0452, 0.2215, 0.7411], ["O", 0.1856, 0.4539, 0.7738], ["Ti", 0.457, 0.3101, 0.8633], ["N", 0.2354, 0.0777, 0.6387], ["O", 0.0151, 0.1086, 0.6295], ["N", 0.4886, 0.0635, 0.6354], ["N", 0.4119, 0.2024, 0.9557], ["Si", 0.7951, 0.3923, 0.8398], ["O", 0.8839, 0.7004, 0.6295], ["O", 0.4788, 0.4923, 0.6318], ["O", 0.8787, 0.2191, 0.9559], ["Si", 0.3482, 0.7675, 0.7442], ["Si", 0.6818, 0.661, 0.9479], ["Ti", 0.3429, 0.5256, 0.9425], ["N", 0.6588, 0.3515, 0.6383], ["Si", 0.4294, 0.3058, 0.7153], ["Si", 0.3583, 0.5218, 0.6454], ["O", 0.1822, 0.6273, 0.8771], ["Si", 0.0066, 0.2778, 0.8886], ["O", 0.6339, 0.7421, 0.763], ["O", 0.6834, 0.3514, 0.8666], ["O", 0.738, 0.8381, 0.6335], ["Ti", 0.4505, 0.8525, 0.9364], ["Ti", 0.5483, 0.9207, 0.7059], ["N", 0.3108, 0.8572, 0.9158], ["O", 0.1774, 0.5735, 0.8221], ["Si", 0.3943, 0.5504, 0.7117], ["O", 0.44, 0.2962, 0.6802], ["O", 0.6829, 0.6935, 0.9146], ["O", 0.6088, 0.1686, 0.7717], ["O", 0.4082, 0.5803, 0.8068], ["O", 0.066, 0.8559, 0.7307], ["N", 0.1643, 0.4244, 0.9638], ["Si", 0.0886, 0.0677, 0.6556], ["O", 0.1749, 0.8583, 0.8659], ["Ti", 0.658, 0.181, 0.654]]}, "structure_after_r2scan": {"lattice_angstrom": [[9.567, 5.524, 0.0], [-9.567, 5.524, 0.0], [0.0, 0.0, 47.093]], "sites_fractional": [["Ga", 0.9945, 0.5007, 0.5959], ["Ga", 0.168, 0.83, 0.5945], ["Ga", 0.9987, 0.0108, 0.5941], ["Ga", 0.1677, 0.3384, 0.5946], ["Ga", 0.3333, 0.6707, 0.5937], ["Ga", 0.317, 0.1547, 0.5992], ["Ga", 0.4975, 0.4963, 0.5927], ["Ga", 0.671, 0.8321, 0.5972], ["Ga", 0.496, 0.0074, 0.5976], ["Ga", 0.6619, 0.336, 0.5983], ["Ga", 0.836, 0.6688, 0.5925], ["Ga", 0.8273, 0.1654, 0.5962], ["N", 0.1628, 0.6627, 0.5812], ["N", 0.3292, 0.0001, 0.5816], ["N", 0.1683, 0.1739, 0.5815], ["N", 0.3327, 0.5029, 0.5808], ["N", 0.5043, 0.8401, 0.5842], ["N", 0.4897, 0.3236, 0.5833], ["N", 0.6644, 0.6647, 0.5813], ["N", 0.8286, 0.0015, 0.5815], ["N", 0.665, 0.1706, 0.5828], ["N", 0.829, 0.4978, 0.5815], ["N", 0.006, 0.8437, 0.5819], ["N", 0.9973, 0.3328, 0.5833], ["Ga", 0.1657, 0.6659, 0.5401], ["Ga", 0.3334, 0.001, 0.5408], ["Ga", 0.1686, 0.168, 0.5405], ["Ga", 0.333, 0.5001, 0.5399], ["Ga", 0.5019, 0.8358, 0.5417], ["Ga", 0.4984, 0.3302, 0.5415], ["Ga", 0.6663, 0.667, 0.5402], ["Ga", 0.8322, 0.0003, 0.5405], ["Ga", 0.6662, 0.1674, 0.5415], ["Ga", 0.8321, 0.4984, 0.5406], ["Ga", 0.0019, 0.8356, 0.5404], ["Ga", 0.9993, 0.333, 0.5412], ["N", 0.0, 0.5, 0.5271], ["N", 0.1667, 0.8333, 0.5271], ["N", 0.0, 0.0, 0.5271], ["N", 0.1667, 0.3333, 0.5271], ["N", 0.3333, 0.6667, 0.5271], ["N", 0.3333, 0.1667, 0.5271], ["N", 0.5, 0.5, 0.5271], ["N", 0.6667, 0.8333, 0.5271], ["N", 0.5, 0.0, 0.5271], ["N", 0.6667, 0.3333, 0.5271], ["N", 0.8333, 0.6667, 0.5271], ["N", 0.8333, 0.1667, 0.5271], ["Ga", 0.0, 0.5, 0.4855], ["Ga", 0.1667, 0.8333, 0.4855], ["Ga", 0.0, 0.0, 0.4855], ["Ga", 0.1667, 0.3333, 0.4855], ["Ga", 0.3333, 0.6667, 0.4855], ["Ga", 0.3333, 0.1667, 0.4855], ["Ga", 0.5, 0.5, 0.4855], ["Ga", 0.6667, 0.8333, 0.4855], ["Ga", 0.5, 0.0, 0.4855], ["Ga", 0.6667, 0.3333, 0.4855], ["Ga", 0.8333, 0.6667, 0.4855], ["Ga", 0.8333, 0.1667, 0.4855], ["N", 0.1667, 0.6667, 0.4719], ["N", 0.3333, 1.0, 0.4719], ["N", 0.1667, 0.1667, 0.4719], ["N", 0.3333, 0.5, 0.4719], ["N", 0.5, 0.8333, 0.4719], ["N", 0.5, 0.3333, 0.4719], ["N", 0.6667, 0.6667, 0.4719], ["N", 0.8333, 1.0, 0.4719], ["N", 0.6667, 0.1667, 0.4719], ["N", 0.8333, 0.5, 0.4719], ["N", 0.0, 0.8333, 0.4719], ["N", 1.0, 0.3333, 0.4719], ["Ga", 0.1667, 0.6667, 0.4303], ["Ga", 0.3333, 1.0, 0.4303], ["Ga", 0.1667, 0.1667, 0.4303], ["Ga", 0.3333, 0.5, 0.4303], ["Ga", 0.5, 0.8333, 0.4303], ["Ga", 0.5, 0.3333, 0.4303], ["Ga", 0.6667, 0.6667, 0.4303], ["Ga", 0.8333, 1.0, 0.4303], ["Ga", 0.6667, 0.1667, 0.4303], ["Ga", 0.8333, 0.5, 0.4303], ["Ga", 0.0, 0.8333, 0.4303], ["Ga", 1.0, 0.3333, 0.4303], ["N", 0.0, 0.5, 0.4168], ["N", 0.1667, 0.8333, 0.4168], ["N", 0.0, 0.0, 0.4168], ["N", 0.1667, 0.3333, 0.4168], ["N", 0.3333, 0.6667, 0.4168], ["N", 0.3333, 0.1667, 0.4168], ["N", 0.5, 0.5, 0.4168], ["N", 0.6667, 0.8333, 0.4168], ["N", 0.5, 0.0, 0.4168], ["N", 0.6667, 0.3333, 0.4168], ["N", 0.8333, 0.6667, 0.4168], ["N", 0.8333, 0.1667, 0.4168], ["Ga", 0.0, 0.5, 0.3752], ["Ga", 0.1667, 0.8333, 0.3752], ["Ga", 0.0, 0.0, 0.3752], ["Ga", 0.1667, 0.3333, 0.3752], ["Ga", 0.3333, 0.6667, 0.3752], ["Ga", 0.3333, 0.1667, 0.3752], ["Ga", 0.5, 0.5, 0.3752], ["Ga", 0.6667, 0.8333, 0.3752], ["Ga", 0.5, 0.0, 0.3752], ["Ga", 0.6667, 0.3333, 0.3752], ["Ga", 0.8333, 0.6667, 0.3752], ["Ga", 0.8333, 0.1667, 0.3752], ["N", 0.1667, 0.6667, 0.3616], ["N", 0.3333, 1.0, 0.3616], ["N", 0.1667, 0.1667, 0.3616], ["N", 0.3333, 0.5, 0.3616], ["N", 0.5, 0.8333, 0.3616], ["N", 0.5, 0.3333, 0.3616], ["N", 0.6667, 0.6667, 0.3616], ["N", 0.8333, 1.0, 0.3616], ["N", 0.6667, 0.1667, 0.3616], ["N", 0.8333, 0.5, 0.3616], ["N", 0.0, 0.8333, 0.3616], ["N", 1.0, 0.3333, 0.3616], ["H", 0.3333, 1.0, 0.3399], ["H", 0.1667, 0.1667, 0.3399], ["H", 0.3333, 0.5, 0.3399], ["H", 0.5, 0.8333, 0.3399], ["H", 0.6667, 0.6667, 0.3399], ["H", 0.6667, 0.1667, 0.3399], ["H", 0.8333, 0.5, 0.3399], ["H", 0.0, 0.8333, 0.3399], ["H", 1.0, 0.3333, 0.3399], ["Ga", 0.003, 0.5026, 0.0004], ["Ga", 0.1629, 0.8424, 0.0008], ["Ga", 0.0168, 0.9891, 0.9972], ["Ga", 0.1645, 0.3401, 0.9991], ["Ga", 0.3373, 0.6693, 0.0017], ["Ga", 0.3392, 0.1662, 0.9957], ["Ga", 0.4994, 0.495, 0.9998], ["Ga", 0.6725, 0.829, 0.001], ["Ga", 0.5023, 0.9962, 0.001], ["Ga", 0.667, 0.3287, 0.0027], ["Ga", 0.831, 0.6612, 0.0026], ["Ga", 0.8356, 0.1672, 0.9985], ["N", 0.1679, 0.6722, 0.0121], ["N", 0.3367, 0.0026, 0.0139], ["N", 0.1715, 0.1707, 0.0103], ["N", 0.3359, 0.5004, 0.0139], ["N", 0.5077, 0.8331, 0.0145], ["N", 0.5, 0.3316, 0.0141], ["N", 0.6648, 0.6585, 0.0148], ["N", 0.845, 0.0017, 0.0102], ["N", 0.6711, 0.1615, 0.0147], ["N", 0.8355, 0.4981, 0.0139], ["N", 0.99, 0.8226, 0.017], ["N", 0.9957, 0.3333, 0.0142], ["Ga", 0.1665, 0.6679, 0.0548], ["Ga", 0.3343, 0.0017, 0.0549], ["Ga", 0.1681, 0.1673, 0.0534], ["Ga", 0.334, 0.4996, 0.0551], ["Ga", 0.5015, 0.8341, 0.0555], ["Ga", 0.4988, 0.3327, 0.055], ["Ga", 0.666, 0.665, 0.0557], ["Ga", 0.8361, 0.0011, 0.0536], ["Ga", 0.6676, 0.1653, 0.0555], ["Ga", 0.8337, 0.5, 0.0556], ["Ga", 0.9985, 0.8325, 0.0568], ["Ga", 0.999, 0.3327, 0.0553], ["N", 0.0, 0.5, 0.0687], ["N", 0.1667, 0.8333, 0.0687], ["N", 0.0, 0.0, 0.0687], ["N", 0.1667, 0.3333, 0.0687], ["N", 0.3333, 0.6667, 0.0687], ["N", 0.3333, 0.1667, 0.0687], ["N", 0.5, 0.5, 0.0687], ["N", 0.6667, 0.8333, 0.0687], ["N", 0.5, 0.0, 0.0687], ["N", 0.6667, 0.3333, 0.0687], ["N", 0.8333, 0.6667, 0.0687], ["N", 0.8333, 0.1667, 0.0687], ["Ga", 0.0, 0.5, 0.1103], ["Ga", 0.1667, 0.8333, 0.1103], ["Ga", 0.0, 0.0, 0.1103], ["Ga", 0.1667, 0.3333, 0.1103], ["Ga", 0.3333, 0.6667, 0.1103], ["Ga", 0.3333, 0.1667, 0.1103], ["Ga", 0.5, 0.5, 0.1103], ["Ga", 0.6667, 0.8333, 0.1103], ["Ga", 0.5, 0.0, 0.1103], ["Ga", 0.6667, 0.3333, 0.1103], ["Ga", 0.8333, 0.6667, 0.1103], ["Ga", 0.8333, 0.1667, 0.1103], ["N", 0.1667, 0.6667, 0.1239], ["N", 0.3333, 1.0, 0.1239], ["N", 0.1667, 0.1667, 0.1239], ["N", 0.3333, 0.5, 0.1239], ["N", 0.5, 0.8333, 0.1239], ["N", 0.5, 0.3333, 0.1239], ["N", 0.6667, 0.6667, 0.1239], ["N", 0.8333, 1.0, 0.1239], ["N", 0.6667, 0.1667, 0.1239], ["N", 0.8333, 0.5, 0.1239], ["N", 0.0, 0.8333, 0.1239], ["N", 1.0, 0.3333, 0.1239], ["Ga", 0.1667, 0.6667, 0.1655], ["Ga", 0.3333, 1.0, 0.1655], ["Ga", 0.1667, 0.1667, 0.1655], ["Ga", 0.3333, 0.5, 0.1655], ["Ga", 0.5, 0.8333, 0.1655], ["Ga", 0.5, 0.3333, 0.1655], ["Ga", 0.6667, 0.6667, 0.1655], ["Ga", 0.8333, 1.0, 0.1655], ["Ga", 0.6667, 0.1667, 0.1655], ["Ga", 0.8333, 0.5, 0.1655], ["Ga", 0.0, 0.8333, 0.1655], ["Ga", 1.0, 0.3333, 0.1655], ["N", 0.0, 0.5, 0.179], ["N", 0.1667, 0.8333, 0.179], ["N", 0.0, 0.0, 0.179], ["N", 0.1667, 0.3333, 0.179], ["N", 0.3333, 0.6667, 0.179], ["N", 0.3333, 0.1667, 0.179], ["N", 0.5, 0.5, 0.179], ["N", 0.6667, 0.8333, 0.179], ["N", 0.5, 0.0, 0.179], ["N", 0.6667, 0.3333, 0.179], ["N", 0.8333, 0.6667, 0.179], ["N", 0.8333, 0.1667, 0.179], ["Ga", 0.0, 0.5, 0.2206], ["Ga", 0.1667, 0.8333, 0.2206], ["Ga", 0.0, 0.0, 0.2206], ["Ga", 0.1667, 0.3333, 0.2206], ["Ga", 0.3333, 0.6667, 0.2206], ["Ga", 0.3333, 0.1667, 0.2206], ["Ga", 0.5, 0.5, 0.2206], ["Ga", 0.6667, 0.8333, 0.2206], ["Ga", 0.5, 0.0, 0.2206], ["Ga", 0.6667, 0.3333, 0.2206], ["Ga", 0.8333, 0.6667, 0.2206], ["Ga", 0.8333, 0.1667, 0.2206], ["N", 0.1667, 0.6667, 0.2342], ["N", 0.3333, 1.0, 0.2342], ["N", 0.1667, 0.1667, 0.2342], ["N", 0.3333, 0.5, 0.2342], ["N", 0.5, 0.8333, 0.2342], ["N", 0.5, 0.3333, 0.2342], ["N", 0.6667, 0.6667, 0.2342], ["N", 0.8333, 1.0, 0.2342], ["N", 0.6667, 0.1667, 0.2342], ["N", 0.8333, 0.5, 0.2342], ["N", 0.0, 0.8333, 0.2342], ["N", 1.0, 0.3333, 0.2342], ["H", 0.3333, 1.0, 0.2559], ["H", 0.1667, 0.1667, 0.2559], ["H", 0.3333, 0.5, 0.2559], ["H", 0.5, 0.8333, 0.2559], ["H", 0.6667, 0.6667, 0.2559], ["H", 0.6667, 0.1667, 0.2559], ["H", 0.8333, 0.5, 0.2559], ["H", 0.0, 0.8333, 0.2559], ["H", 1.0, 0.3333, 0.2559], ["Ti", 0.3306, 0.1583, 0.8033], ["O", 0.6867, 0.4264, 0.6933], ["O", 0.6664, 0.3025, 0.9651], ["N", 0.608, 0.9036, 0.9165], ["Si", 0.8211, 0.6478, 0.81], ["Si", 0.4276, 0.3395, 0.9357], ["Si", 0.1558, 0.7427, 0.8904], ["O", 0.2533, 0.8239, 0.6306], ["O", 0.2974, 0.7099, 0.7776], ["Si", 0.313, 0.9834, 0.6495], ["O", 0.8147, 0.1768, 0.6366], ["N", 0.5014, 0.4116, 0.7841], ["N", 0.589, 0.7623, 0.8653], ["O", 0.3979, 0.5341, 0.6775], ["O", 0.2679, 0.3004, 0.8123], ["O", 0.99, 0.5052, 0.6341], ["N", 0.4121, 0.6913, 0.7233], ["Si", 0.0713, 0.8973, 0.8435], ["Si", 0.8947, 0.767, 0.7492], ["Si", 0.4217, 0.4472, 0.8098], ["O", 0.2887, 0.3487, 0.9285], ["N", 0.1466, 0.0366, 0.8208], ["O", 0.3319, 0.0554, 0.773], ["O", 0.4134, 0.6486, 0.9133], ["O", 0.0037, 0.1856, 0.7994], ["N", 0.5101, 0.3528, 0.9051], ["O", 0.0186, 0.381, 0.9138], ["O", 0.1704, 0.0309, 0.9123], ["O", 0.4662, 0.8205, 0.6708], ["Si", 0.5762, 0.7519, 0.8996], ["N", 0.0261, 0.7136, 0.9166], ["O", 0.2125, 0.4097, 0.7138], ["O", 0.3441, 0.648, 0.6327], ["O", 0.9222, 0.4563, 0.8553], ["Ti", 0.718, 0.0948, 0.9209], ["O", 0.9696, 0.3678, 0.6783], ["N", 0.9587, 0.6222, 0.6871], ["O", 0.9625, 0.7562, 0.8273], ["O", 0.8166, 0.1684, 0.8893], ["O", 0.7952, 0.4598, 0.9134], ["Si", 0.7135, 0.8769, 0.757], ["N", 0.4362, 0.1898, 0.8341], ["N", 0.2695, 0.8873, 0.6797], ["N", 0.5071, 0.5057, 0.9572], ["N", 0.8242, 0.6443, 0.7747], ["Si", 0.4548, 0.0793, 0.7513], ["O", 0.6879, 0.9207, 0.7253], ["N", 0.606, 0.1773, 0.917], ["N", 0.0714, 0.3276, 0.8583], ["O", 0.7125, 0.6996, 0.8214], ["Ti", 0.0012, 0.2563, 0.6557], ["O", 0.3703, 0.6927, 0.9634], ["O", 0.6219, 0.0917, 0.6885], ["O", 0.882, 0.2837, 0.7684], ["Si", 0.998, 0.3678, 0.9476], ["O", 0.7611, 0.4895, 0.8215], ["N", 0.4261, 0.9257, 0.7369], ["N", 0.1126, 0.9216, 0.9696], ["O", 0.4837, 0.2029, 0.7288], ["O", 0.6995, 0.7924, 0.9644], ["Si", 0.797, 0.5896, 0.6957], ["O", 0.7231, 0.6473, 0.672], ["O", 0.0079, 0.9744, 0.8655], ["Ti", 0.5776, 0.4199, 0.6618], ["O", 0.2414, 0.2102, 0.8694], ["Ti", 0.1622, 0.8961, 0.9339], ["Si", 0.3077, 0.7631, 0.6605], ["Si", 0.5957, 0.6499, 0.8453], ["O", 0.8038, 0.6253, 0.9564], ["Si", 0.8212, 0.7741, 0.6495], ["O", 0.747, 0.2361, 0.8238], ["O", 0.8698, 0.8967, 0.7559], ["O", 0.1832, 0.6173, 0.6735], ["Si", 0.1366, 0.2408, 0.7147], ["Ti", 0.735, 0.1537, 0.7887], ["N", 0.4766, 0.4598, 0.7247], ["Ti", 0.1034, 0.1803, 0.8299], ["Ti", 0.1223, 0.7749, 0.7067], ["N", 0.069, 0.1698, 0.6809], ["O", 0.2491, 0.1917, 0.721], ["O", 0.0266, 0.1525, 0.904], ["Ti", 0.6085, 0.5472, 0.7582], ["O", 0.1894, 0.3782, 0.6361], ["O", 0.1692, 0.6847, 0.7311], ["N", 0.5034, 0.005, 0.961], ["Si", 0.65, 0.3334, 0.9012], ["Si", 0.2437, 0.5663, 0.7946], ["O", 0.9582, 0.4959, 0.9572], ["N", 0.4899, 0.4764, 0.8437], ["Si", 0.024, 0.2765, 0.7702], ["Si", 0.0146, 0.5289, 0.6677], ["Si", 0.5351, 0.1672, 0.9501], ["O", 0.7822, 0.6609, 0.7243], ["O", 0.9619, 0.8974, 0.6656], ["Si", 0.8992, 0.579, 0.9344], ["O", 0.7078, 0.9781, 0.7813], ["Si", 0.0808, 0.4856, 0.8522], ["Si", 0.1158, 0.093, 0.8885], ["O", 0.0321, 0.198, 0.7417], ["O", 0.1603, 0.4309, 0.7741], ["Ti", 0.442, 0.3019, 0.8622], ["N", 0.2256, 0.0664, 0.6383], ["O", 0.0061, 0.0976, 0.6298], ["N", 0.4815, 0.0546, 0.6362], ["N", 0.3965, 0.1965, 0.956], ["Si", 0.7717, 0.3737, 0.84], ["O", 0.8756, 0.6942, 0.6295], ["O", 0.4687, 0.4827, 0.632], ["O", 0.8653, 0.2095, 0.9566], ["Si", 0.3275, 0.7489, 0.744], ["Si", 0.6683, 0.6543, 0.9474], ["Ti", 0.3278, 0.519, 0.942], ["N", 0.6511, 0.3427, 0.6385], ["Si", 0.4167, 0.2886, 0.7146], ["Si", 0.3474, 0.5116, 0.6458], ["O", 0.1608, 0.6114, 0.8763], ["Si", 0.9882, 0.262, 0.8891], ["O", 0.6075, 0.7099, 0.7636], ["O", 0.6591, 0.333, 0.8667], ["O", 0.7296, 0.8301, 0.6338], ["Ti", 0.4324, 0.8427, 0.936], ["Ti", 0.5348, 0.9025, 0.7069], ["N", 0.2899, 0.8391, 0.9149], ["O", 0.1459, 0.5516, 0.8215], ["Si", 0.379, 0.5328, 0.7124], ["O", 0.4272, 0.2787, 0.6795], ["O", 0.6703, 0.6871, 0.9142], ["O", 0.596, 0.1522, 0.7707], ["O", 0.3845, 0.5711, 0.8063], ["O", 0.0428, 0.8368, 0.7323], ["N", 0.1502, 0.4211, 0.9644], ["Si", 0.0794, 0.0562, 0.6558], ["O", 0.1537, 0.8452, 0.8652], ["Ti", 0.6505, 0.1705, 0.6551]]}, "definitions": "The barrier for holes is the channel's valence edge less the insulator's, and that for electrons is the insulator's conduction edge less the channel's. By our own rule, the glass's valence edge passes over one filled level for every 20 anions, which in oxides usually puts it 0.2 to 0.7 eV under the highest, and with nitrogen can put it further. Its conduction edge passes over up to as many empty levels that are spread over fewer than ten atoms.", "run_times": ["r²SCAN and HSE06 on the channel's crystal (4 atoms): 11 s on 16 vCPUs (Intel Xeon).", "melt, quench and vibrations of the glass with PET-MAD, 6 runs (118 atoms): 959 to 1,704 s each on 4 vCPUs (Intel Xeon).", "r²SCAN relaxation of the glass in the DFT code, 6 runs (118 atoms): 251 to 644 s each on 16 vCPUs (Intel Xeon).", "levels of the glass in the DFT code, once with HSE06 and twice with dielectric-dependent PBE0, 6 runs (118 atoms): 392 to 620 s each on 16 vCPUs (Intel Xeon).", "melt and quench of the insulator on the channel with PET-MAD, 10 runs (302 atoms): 765 to 1,683 s each on 16 vCPUs (AMD EPYC, Intel Xeon).", "r²SCAN relaxation of the stack in the DFT code, 10 runs (392 atoms): 387 to 962 s each on 16 vCPUs (Intel Xeon)."]}